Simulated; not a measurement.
{"formula": "MnPd5Au6", "space_group": "Immm", "property": "magnetic ground state among collinear orders", "method": {"name": "r²SCAN", "program": "dft", "known_error": "On metals of V to Ni other than oxides and halides in our tests, it told rightly whether a magnet has a net moment or is an antiferromagnet in 82 of 96, made strong magnets' net moments 14% too large on average, and gave moments to 13 of 22 that have no magnetic order. Its competing phases and elements may have used any of our builds. Put on one zero, their energies agreed within 0.13 meV per atom in nine of ten, but about one magnetic run in fifty ended in another state."}, "notes": ["The moments are spins alone, and a site's is that within a sphere whose radius is about 0.4 of its atom's shortest bond.", "A label such as Pd3 counts that element's sites, in the structure's order.", "The values with spin–orbit coupling rest on a further run, with no atom moved and the spins started along c. All the others leave it out.", "Plain r²SCAN's moments in the antiferromagnetic metals that we tested were about right where the measured ones are large, but 1 to 2 μB too high where those are about 2 μB or less. Plain r²SCAN also gives moments, small or large, to many metals that have no magnetic order."], "caution": "Some of these results are doubtful; see the notes after them.", "structure": {"cell": {"a": 4.061, "b": 7.868, "c": 12.16}, "sites": [["Mn", "2a", 0, 0, 0], ["Pd", "2d", 0.5, 0, 0.5], ["Pd", "4i", 0, 0, 0.3314], ["Pd", "4j", 0.5, 0, 0.1602], ["Au", "4h", 0, 0.2468, 0.5], ["Au", "8l", 0, 0.2512, 0.1668]], "relaxed_in": "r²SCAN", "starting_structure": "a calculated one from the Alexandria database"}, "values": {"magnetic_order": "antiferromagnetic", "kind_of_order_is_decided_in_this_method": true, "net_moment_μB_per_formula_unit": 0.0, "site_moments_μB": {"Mn": [4.34, -4.34], "Pd3": [0.09, -0.09]}, "with_spin_orbit": {"sizes_of_spin_moments_μB": {"Mn": 4.33}}, "without_it_on_the_same_k_points": {"sizes_of_spin_moments_μB": {"Mn": 4.34}}, "list_of_orders": [{"order": "the ground state's order (spins opposed in none of the Mn–Mn pairs at 4.06 Å and all at 7.52 Å)", "energy_meV_per_magnetic_atom": -8.4}, {"order": "spins opposed in none of the Mn–Mn pairs at 4.06 Å and half at 7.52 Å", "energy_meV_per_magnetic_atom": -4.7}, {"order": "parallel spins", "energy_meV_per_magnetic_atom": 0}, {"order": "spins opposed in all of the Mn–Mn pairs at 4.06 Å and half at 7.52 Å", "energy_meV_per_magnetic_atom": 5.0}]}, "ground_state": {"method": "r²SCAN", "program": "dft", "energy_above_hull_meV_per_atom": 10}, "notes_on_the_results": {"notes": ["By their coarse meshes of k-points, the list's energies can be several meV off.", "Spins are parallel out to 4.06 Å, and opposed in all of the Mn–Mn pairs at 7.52 Å and in none at 7.87 Å. The spins form alternating (001) layers, 6.1 Å apart.", "This is the lowest state found from four collinear starts. The list's distances and energies, per Mn, are from rougher runs with fewer k-points, on the structure relaxed from parallel spins. With the full k-points, and relaxed only where that promised a gain, this state lies 6.4 meV per Mn below parallel spins. Relaxing this order promised next to no gain, so its structure is the one to which the parallel start relaxed."]}}